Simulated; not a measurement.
{"material": "amorphous Ta₉₁Hf₉ oxide", "nominal_atomic_percent": {"Hf": 2.6, "O": 71.06, "Ta": 26.34}, "how_its_cells_were_made": "The learned potential PET-MAD-S 1.6 cooled 6 melts of about 99 atoms (starting temperature 4100 to 4500 K) at 91 to 99 K/ps, with its pressure corrected to DFT's, to 45% of their starting temperature, and then to 300 K in a few ps. VASP, in r²SCAN+rVV10 without spin, then relaxed each glass's atoms and volume at 0 K. Springs kept the hot anions from pairing. So fast a quench leaves more disorder than a real glass has, and the composition may really crystallise or unmix.", "cell": "Number 4 of 6. One cell's values scatter about the glass's.", "atoms_in_the_cell": {"Hf": 2, "O": 69, "Ta": 26}, "structure": {"method": "A learned potential's quench, last relaxed in r²SCAN+rVV10 by our DFT code.", "cubic_cell_side_angstrom": 10.966, "positions_angstrom": {"Hf": [[2.45, 0.56, 8.48], [1.09, 2.2, 10.72]], "O": [[7.94, 0.41, 1.41], [4.92, 10.24, 4.92], [3.62, 7.91, 6.23], [10.92, 8.48, 5.08], [2.8, 1.21, 4.03], [4.55, 2.69, 0.75], [2.07, 2.26, 1.47], [3.96, 5.49, 1.25], [2.44, 9.28, 4.21], [3.94, 7.08, 8.86], [3.77, 6.86, 3.33], [5.94, 7.36, 4.87], [10.55, 3.58, 10.46], [0.8, 9.79, 7.79], [7.65, 7.24, 9.44], [5.89, 8.73, 7.54], [8.7, 2.98, 1.34], [8.62, 1.28, 9.78], [9.71, 8.32, 7.78], [6.0, 6.3, 0.13], [3.49, 10.4, 7.01], [1.86, 3.61, 4.92], [2.68, 4.52, 7.49], [6.6, 3.46, 10.18], [5.03, 8.95, 2.72], [0.29, 1.34, 8.8], [8.98, 7.1, 3.97], [0.39, 10.93, 5.16], [10.3, 7.01, 10.14], [4.17, 5.36, 5.43], [1.22, 5.97, 4.22], [7.35, 6.49, 6.84], [8.64, 5.14, 10.57], [6.84, 7.23, 2.18], [8.82, 3.34, 8.39], [3.98, 8.27, 0.53], [2.17, 1.41, 6.56], [4.64, 2.28, 6.12], [10.58, 1.18, 0.77], [8.28, 8.97, 5.85], [2.36, 2.6, 9.18], [4.01, 0.04, 1.42], [1.62, 9.99, 1.88], [7.66, 9.83, 8.87], [4.19, 4.46, 9.6], [10.02, 10.46, 2.96], [3.79, 3.65, 3.17], [5.57, 1.27, 2.86], [8.22, 2.0, 3.64], [9.25, 0.2, 6.98], [9.38, 6.29, 1.52], [0.22, 7.89, 2.56], [1.92, 0.34, 10.47], [0.53, 5.15, 1.82], [5.62, 4.31, 7.4], [6.24, 10.25, 0.2], [8.33, 8.7, 0.52], [1.49, 5.34, 10.32], [10.57, 2.49, 6.31], [3.5, 9.82, 9.37], [7.35, 9.77, 3.27], [1.52, 8.54, 10.58], [6.89, 4.41, 4.7], [6.5, 4.32, 1.88], [10.93, 2.03, 3.44], [10.04, 9.86, 10.07], [1.28, 7.08, 8.22], [4.35, 1.46, 8.55], [9.44, 4.59, 3.58]], "Ta": [[9.55, 1.22, 2.29], [7.55, 8.21, 4.26], [7.75, 8.14, 7.86], [4.12, 8.71, 7.9], [9.75, 1.77, 7.88], [3.71, 1.9, 2.27], [2.92, 5.0, 4.13], [6.07, 10.61, 2.04], [0.91, 1.98, 5.05], [10.65, 5.39, 0.14], [6.06, 5.42, 5.98], [4.07, 3.23, 8.07], [0.61, 9.48, 3.44], [4.9, 7.15, 1.66], [8.19, 10.43, 10.54], [2.48, 5.84, 8.81], [10.39, 9.67, 6.41], [0.16, 8.53, 9.32], [2.77, 9.82, 0.39], [8.4, 3.23, 10.3], [7.88, 6.92, 0.45], [4.09, 8.53, 4.48], [3.84, 0.75, 5.59], [10.58, 6.17, 3.23], [7.86, 3.72, 3.1], [5.22, 4.37, 0.34]]}}, "density": {"method": "The volume that VASP's r²SCAN+rVV10 gave after the learned potential's quench.", "known_error": "It was 4% from the measured density (root mean square) in 45 oxide glasses and dense films.", "g_per_cm3": 7.76}, "thermal_conductivity": {"method": "Calculated by the harmonic theory of Allen and Feldman, in r²SCAN+rVV10 without spin, by our plane-wave PAW DFT code. That relaxed the cell's atoms again at its volume, to 0.003 eV/Å, and found its force constants by perturbation theory, at 500 eV and Γ. They were interpolated to 4×4×4 wavevectors, with the long-ranged forces of the Born charges. A mode's diffusivity sums its couplings to the others by the heat flux, and we gave that sum's delta function a Gaussian's standard deviation of 1.2 meV, which is four spacings of the lower half of the modes. The modes have Bose–Einstein statistics, and the structure is frozen at every temperature. Anharmonicity, the long free paths of sound waves, any electrons' heat and a film's interfaces are left out.", "known_error": "It usually reads low, and it failed its check on films. For about 55 bulk oxide glasses at room temperature, it gave a median 0.8 of the measured value, and 0.65 to 1.1 for eight in ten. About a quarter of those were measured as diffusivities, which we multiplied by our own heat capacities. For 19 oxide and nitride films the median was 0.8 too, but that range was 0.5 to 1.6, and it predicted the changes between one laboratory's films no better than assuming none. In–Zn and In–Ga–Zn oxides read 0.45 to 0.75, and no oxide of Hf or Zr could be checked. Other temperatures are nearly unchecked, and the cold values can be much lower still, as Si₃N₄'s was at 100 K.", "at_300_k_w_per_m_k": 0.686, "along_x_y_and_z_at_300_k_w_per_m_k": [0.69, 0.695, 0.672], "by_temperature_w_per_m_k": {"100 K": 0.349, "150 K": 0.476, "200 K": 0.568, "250 K": 0.636, "300 K": 0.686, "400 K": 0.751, "500 K": 0.79, "600 K": 0.813}}, "dielectric_response": {"method": "Perturbation theory in r²SCAN+rVV10 by our DFT code, on a shifted 2×2×2 mesh, with the ions' part from the harmonic modes at Γ. One soft mode can dominate that part in a cell.", "known_error": "These weren't themselves checked against measurements. In 356 oxide cells both constants were a median 2% above those of a method in VASP, whose static constant erred by about 25% against measured oxides. That one was 1.6 to 1.8 times too high for five of nine films with much La or Zr, and only 0.4 to 0.6 of the four highest measured constants, those of Nb₂O₅, SrTa₂O₆, LaLuO₃ and a bismuth borate.", "electronic_dielectric_constant": 4.4, "static_dielectric_constant": 23.4, "mean_born_charges_e": {"Hf": 5.29, "O": -2.54, "Ta": 6.34}}, "run_times": ["r²SCAN+rVV10 relaxation, perturbation theory with a field and Allen–Feldman sums in our DFT code (97 atoms): 561 s on 16 vCPUs (AMD EPYC)."]}